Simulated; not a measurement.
{"formula": "Zr3Pd4Bi2Sb2", "space_group": "I-42m", "property": "electric field gradients and quadrupole couplings", "method": {"name": "r²SCAN", "program": "dft", "known_error": "In our tests on 74 crystals, 83 quadrupole couplings of various elements lay typically 10% from the measured ones, and within 25% four times in five, though small ones can be far off."}, "notes": ["The gradients are for atoms at rest. Vzz is the tensor's principal value of largest size. A coupling is the size of eQVzz/h, for the isotope's tabulated quadrupole moment Q (Stone, IAEA, INDC(NDS)-0833, 2021, and for Bi arXiv:2503.19488). A site's number counts its element's sites in the structure's order. The gradients are calculated with harder PAW data than usual, which can change the gradients at elements other than Bi by about a tenth.", "Spin–orbit coupling is left out, which can move the gradients at and beside Bi and Sb. In our tests it moved some heavy elements' by next to nothing, and Bi's in Bi₂Se₃ by over half.", "The remaining notes are on the crystal's structure and ground state.", "Without spin–orbit coupling, the gap in r²SCAN of a compound of Pb, Bi or Po can be far wider than the real one, as it is in PbTe and Bi₂Te₃."], "values": {"sites": {"Zr1": {"Vzz_1e21_V_per_m2": -2.12, "asymmetry": 0.0, "isotope": "91Zr", "quadrupole_coupling_size_MHz": 9.03, "highest_NQR_line_MHz": 2.71}, "Zr2": {"Vzz_1e21_V_per_m2": 0.8, "asymmetry": 0.0, "isotope": "91Zr", "quadrupole_coupling_size_MHz": 3.41, "highest_NQR_line_MHz": 1.02}, "Pd": {"Vzz_1e21_V_per_m2": null}, "Bi": {"Vzz_1e21_V_per_m2": 18.1, "asymmetry": 0.0, "Vzz_axis": "at right angles to c", "isotope": "209Bi", "quadrupole_coupling_size_MHz": 184, "highest_NQR_line_MHz": 30.7}, "Sb": {"Vzz_1e21_V_per_m2": -8.48, "asymmetry": 0.16, "isotope": "121Sb", "quadrupole_coupling_size_MHz": 111, "highest_NQR_line_MHz": 33.2}}}, "structure": {"cell": {"a": 6.389, "c": 12.739}, "sites": [["Zr", "2a", 0, 0, 0], ["Zr", "4d", 0, 0.5, 0.25], ["Pd", "8i", 0.2383, 0.2383, 0.1331], ["Bi", "4c", 0, 0.5, 0], ["Sb", "4e", 0, 0, 0.2604]], "relaxed_in": "r²SCAN", "starting_structure": "a calculated one from the Open Quantum Materials Database"}, "ground_state": {"method": "r²SCAN", "program": "dft", "energy_above_hull_meV_per_atom": 0, "magnetic_order": "none"}, "notes_on_the_results": {"notes": ["In 10²¹ V/m², Vzz comes out as −3.87 (asymmetry 0.52) at Pd. That isn't given as a value, since it's what is left of large parts that cancel, on which our codes have disagreed.", "Among the atoms of Bi, Vzz lies along 2 different directions.", "By Löwdin's projections, Bi's p orbital along the axis of Vzz holds 1.20 electrons, and the two across it 1.25 each on average. These counts move charge from anions to cations, so they compare only between sites with like neighbours, and to about 0.03 electron. In our tests an imbalance of under 0.2 electron followed the gradient poorly."]}, "run_times": {"this_property": ["r²SCAN single point with electric field gradients (11 atoms, 147 k-points, 800 eV cutoff): 40 s on 4 vCPUs (AMD EPYC).", "r²SCAN single point (11 atoms, 147 k-points): 23 s on 4 vCPUs (AMD EPYC).", "Together these used 4.2 vCPU-minutes."]}}